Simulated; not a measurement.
{"formula": "K2(OH)Br", "space_group": "P2_1/m", "property": "point defect", "of": {"defect": "Cl on O's site"}, "method": {"name": "HSE06 supercell at one k-point, with the atoms held where r²SCAN left them after a search in PBEsol, and corrected for its size", "program": "VASP 6.6.1, with our DFT code for the band gap and the permittivities, and pydefect 0.10.1 for the correction"}, "notes": ["Charges from +1 to −1 were calculated, in a supercell of 50 atoms whose images lie 10.0 Å apart. There, at one mean-value k-point, away from Γ, VASP relaxed 13 defect structures with PBEsol, and then, with r²SCAN, the best at each charge that the defect held. A relaxation stops, often at its first step in the second functional, once it is predicted to gain under 4 meV more in the first or 8 meV in the second, and that gain is counted. One that runs out of steps may have up to 50 meV left. The size correction (after Kumagai and Oba) uses a static permittivity of 5.4 to 6.2 by axis.", "Only the nearest neighbours are listed, so longer bonds may be left out.", "The remaining notes are on the crystal's structure and ground state.", "The gap in r²SCAN is typically 20 to 30% too narrow, by our tests."], "caution": "Some of these results are doubtful; see the notes after them.", "structure": {"cell": {"a": 6.71, "b": 4.248, "c": 8.47, "beta": 108.15}, "sites": [["K", "2e", 0.205, 0.25, 0.3818], ["K", "2e", 0.2098, 0.25, 0.966], ["O", "2e", 0.8135, 0.25, 0.8281], ["H", "2e", 0.6622, 0.25, 0.7887], ["Br", "2e", 0.6784, 0.25, 0.3]], "relaxed_in": "r²SCAN", "starting_structure": "a calculated one from the Materials Project"}, "values": {"host_band_gap_eV": 5.17, "stable_charges": [1, 0, -1], "transition_levels": [{"charges": "+1/0", "above_valence_band_eV": 3.64, "below_conduction_band_eV": 1.53}, {"charges": "0/-1", "above_valence_band_eV": 3.65, "below_conduction_band_eV": 1.52}]}, "ground_state": {"method": "r²SCAN", "program": "our DFT code", "energy_above_hull_meV_per_atom": 3, "magnetic_order": "none"}, "notes_on_the_results": {"notes": ["VASP then ran HSE06 on three of the defect's structures and on the perfect cell, with the atoms held. Those are the states that were stable in r²SCAN or might become so, and the hybrid hasn't tested any other charge. The valence-band top is the perfect cell's highest level, moved by r²SCAN's step from its k-point to the true top, and the gap of 5.2 eV is HSE06's by our DFT code.", "As the Fermi level rises through the gap, the defect's charge goes from +1 to 0, then −1. (+1/0) lies 3.64 eV above the valence-band top and 1.53 eV below the conduction-band bottom. (0/−1) lies 3.65 eV above the valence-band top and 1.52 eV below the conduction-band bottom.", "Counting from the valence-band top, the study from r²SCAN's energies, in the same gap, has (+1/0) at 3.40 eV; (0/−1) at 3.70 eV.", "At a charge of +1, it has 1 H at 1.49 Å, where O had 1 H at 0.96 Å, and lies 0.4 Å off the site, and one H atom has moved 1.1 Å away from the defect's site. At a charge of 0, with one unpaired electron and 61% of the atoms' spin on one H, it has 1 H at 2.09 Å and 5 K at 2.92 to 3.05 Å, where O had 1 H at 0.96 Å and 5 K at 2.55 to 2.78 Å, and one H atom has moved 1.3 Å away from the defect's site. At a charge of −1, it has 5 K at 2.84 to 3.32 Å and 1 H at 3.13 Å, where O had 1 H at 0.96 Å and 5 K at 2.55 to 2.78 Å, and lies 0.9 Å off the site, and one H atom has moved 1.8 Å away from the defect's site.", "The charge 0 is stable by only 0.01 eV, which is within this method's error, so it may not be stable at all. HSE06 often makes so wide a gap too narrow, by a few tenths of an eV or, in the widest, by over 2 eV, so levels may lie further from one edge or both than is given, and one just inside the true gap may be missed."], "on_the_method": {"known_error": "Twenty donors' levels were 0.13 eV from measured ones on average, but the eight deeper than 0.1 eV were 0.3 off and the worst 1.2."}}, "run_times": {"this_property": ["Our DFT code, r²SCAN single point (10 atoms, 36 k-points): 10 s on 4 vCPUs (Intel Xeon).", "Our DFT code, HSE06 single point with band energies (10 atoms, 30 k-points, bands at 3 k-points): 43 s on 16 vCPUs (Intel Xeon).", "Our DFT code, r²SCAN single point with band energies (10 atoms, 96 k-points, bands at 4 k-points): 13 s on 4 vCPUs (Intel Xeon).", "Our DFT code, r²SCAN DFPT Γ-point phonons, permittivity and Born charges with their ground state (10 atoms, 36 k-points, further k-points of its own for the field's response): 19 s on 16 vCPUs (AMD EPYC).", "pydefect, finite-size charge corrections, 13 runs: 1 to 3 s each on 4 vCPUs, summing to 26 s.", "Its runs, timed or not, include those on the perfect crystal, and the semilocal search for the defect's structures."]}}